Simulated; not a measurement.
{"formula": "Ti3ZnGa4", "space_group": "Pmna", "property": "electric field gradients and quadrupole couplings", "method": {"name": "r²SCAN", "program": "dft", "known_error": "In our tests on 74 crystals, none a known magnet or with a U, 83 quadrupole couplings lay typically 10% from the measured ones, but small ones can be far off, and in four salts with nearly degenerate d orbitals Fe's Mössbauer splittings were mostly 1.6 to 3 times too large."}, "notes": ["The gradients are for atoms at rest. Vzz is the tensor's principal value of largest size. A coupling is the size of eQVzz/h, for the isotope's tabulated quadrupole moment Q (Stone, IAEA, INDC(NDS)-0833, 2021). A site's number counts its element's sites in the structure's order.", "The remaining notes are on the crystal's structure and ground state.", "r²SCAN can give a metal moments that are too large, or that the real one lacks, and can choose the wrong order."], "caution": "Some of these results are doubtful; see the notes after them.", "values": {"sites": {"Ti1": {"Vzz_1e21_V_per_m2": -2.73, "asymmetry": 0.95, "isotope": "49Ti", "quadrupole_coupling_size_MHz": 16.3, "highest_NQR_line_MHz": 3.16}, "Ti2": {"Vzz_1e21_V_per_m2": -1.63, "asymmetry": 0.89, "isotope": "49Ti", "quadrupole_coupling_size_MHz": 9.72, "highest_NQR_line_MHz": 1.9}, "Zn": {"Vzz_1e21_V_per_m2": 4.06, "asymmetry": 1.0, "isotope": "67Zn", "quadrupole_coupling_size_MHz": 12.0, "highest_NQR_line_MHz": 3.17}, "Ga1": {"Vzz_1e21_V_per_m2": -10.1, "asymmetry": 0.38, "Vzz_axis": "at 66° to its shortest bond (to Zn)", "isotope": "69Ga", "quadrupole_coupling_size_MHz": 41.9, "highest_NQR_line_MHz": 21.4}, "Ga2": {"Vzz_1e21_V_per_m2": -10.2, "asymmetry": 0.54, "Vzz_axis": "at 26° to its shortest bond (to Ti)", "isotope": "69Ga", "quadrupole_coupling_size_MHz": 42.1, "highest_NQR_line_MHz": 22.1}, "Ga3": {"Vzz_1e21_V_per_m2": 7.58, "asymmetry": 0.3, "Vzz_axis": "at 90° to its shortest bond (to Ti)", "isotope": "69Ga", "quadrupole_coupling_size_MHz": 31.3, "highest_NQR_line_MHz": 15.9}}}, "structure": {"cell": {"a": 8.047, "b": 5.519, "c": 5.553}, "sites": [["Ti", "2a", 0, 0, 0], ["Ti", "4g", 0.25, 0.2535, 0.25], ["Zn", "2c", 0.5, 0.5, 0], ["Ga", "2b", 0.5, 0, 0], ["Ga", "2d", 0, 0.5, 0], ["Ga", "4g", 0.25, 0.7599, 0.25]], "relaxed_in": "r²SCAN", "starting_structure": "a calculated one from the Alexandria database"}, "ground_state": {"method": "r²SCAN", "program": "dft", "energy_above_hull_meV_per_atom": 68, "magnetic_order": "antiferromagnetic", "kind_of_order_is_decided_in_this_method": false}, "notes_on_the_results": {"notes": ["By Löwdin's projections, Ga1's p orbital along the axis of Vzz holds 1.00 electrons, and the two across it 0.75 each on average; Ga2's p orbital along the axis of Vzz holds 1.00 electrons, and the two across it 0.76 each on average; Ga3's p orbital along the axis of Vzz holds 0.77 electrons, and the two across it 0.90 each on average. These counts move charge from anions to cations, so they compare only between sites with like neighbours, and to about 0.03 electron. In our tests such counts followed large changes of a gradient, but not always those of about 10%.", "At Ti1, Ti2 and Zn, a coarser mesh of k-points may change the gradient by up to a quarter, or by 0.04 × 10²¹ V/m² where it is small.", "The gradients are those of the magnetic state, whose order, uneven filling of the orbitals or slight distortion can give a site a gradient or an asymmetry that the structure's symmetry forbids. Where it makes a site's atoms differ, the largest is given. Vzz runs from −1.63 to −1.47 at Ti2. An NQR line leaves out the hyperfine field of that order, which would split it.", "Where the asymmetry is near 1, Vzz's sign and axis say little.", "The remaining notes are on the crystal's structure and ground state.", "The magnetic order is undecided, since the lowest states are too close to rank with confidence."]}, "run_times": {"this_property": ["r²SCAN single point with electric field gradients, 2 runs (32 atoms, spin-polarised): 1.9 min (108 k-points) and 2.9 min (200 k-points) on 16 vCPUs (AMD EPYC).", "r²SCAN single point (32 atoms, 192 k-points, spin-polarised): 2.4 min on 16 vCPUs (AMD EPYC).", "Together these used 1.9 vCPU-hours."]}}